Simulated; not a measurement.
{"formula": "Sc3Au4Zn2", "space_group": "C2/m", "property": "optical response and colour of a metal", "method": {"name": "r²SCAN", "program": "dft", "known_error": "In our tests on 21 metals, its reflectance near 633 nm missed the measured one by 4 percentage points in the median, but by 19 to 28 in copper, TiN and AuAl₂, and in an earlier test by 38 in VN."}, "notes": ["The spectrum is that of independent particles, without local fields or spin–orbit coupling. The free electrons' damping isn't calculated, but taken as 0.1 eV. The transitions between bands are smeared by 0.1 eV, and their lifetimes, which would smooth peaks and dips, are left out.", "A reflectance is a flat surface's at normal incidence, and the colour is that of its mirror reflection in daylight. They and ε are means over polarisations. The film is free-standing and has that mean ε, and the sunlight is AM1.5G. The sphere is far smaller than the wavelength, and a value for a range is a mean over photon energy.", "r²SCAN puts the filled d bands of Au too high, so any transitions from them begin too low, in a true metal by some tenths of an eV.", "The lowest plasmon is taken as the first energy at which ε₁ rises through zero with an ε₂ under 2, or under 5 if that zero is sharp. The strongest peak of energy loss can lie far higher. Over 8 eV ε₁ often grazes zero, so the plasmon can be many eV wide, and another zero could have counted. Its energy hasn't been tested against measurement."], "structure": {"cell": {"a": 8.376, "b": 4.693, "c": 8.474, "beta": 99.64}, "sites": [["Sc", "2a", 0, 0, 0], ["Sc", "4i", 0.3715, 0, 0.2583], ["Au", "4i", 0.0503, 0, 0.3388], ["Au", "4i", 0.3123, 0, 0.9177], ["Zn", "4i", 0.2716, 0, 0.5971]], "relaxed_in": "r²SCAN", "starting_structure": "a calculated one from the Alexandria database"}, "values": {"unscreened_plasma_energy_of_free_electrons_eV": 3.41, "least_unscreened_plasma_energy_over_polarisations_eV": 3.18, "polarisation_of_plasmon_and_onset": "in the direction in which the crystal conducts best", "lowest_plasmon_eV": 11.95, "interband_onset_eV": null, "reflectance_percent": {"450 nm": 47, "550 nm": 51, "633 nm": 52, "650 nm": 53}, "permittivity_at_633_nm": {"ε1": -0.92, "ε2": 16}, "interband_ε2": {"0.5 eV": 77, "0.75 eV": 52, "1 eV": 33, "1.25 eV": 23, "1.5 eV": 21, "2 eV": 16, "3 eV": 11, "5 eV": 8.3}, "plasmonic_quality_−ε1/ε2_at_633_nm": 0.06, "colour_CIELAB": {"L*": 76, "a*": 0, "b*": 4, "C*": 4}, "sunlight_absorbed_by_an_opaque_piece_percent": 43, "daylight_through_a_10_nm_film_percent": 29, "width_of_hyperbolic_range_eV": 0.0, "absorption_of_a_small_sphere_in_water_um2_per_um3": {"400 to 700 nm": 19, "700 to 1350 nm": 6.2}, "mean_interband_ε2_from_800_to_2500_nm": 38}, "ground_state": {"method": "r²SCAN", "program": "dft", "energy_above_hull_meV_per_atom": 49, "magnetic_order": "none"}, "notes_on_the_results": {"notes": ["The free electrons' plasma energy is 3.41 eV (3.8 at 50° from a, 3.2 along b and 3.2 at 40° from c). The plasmon is given for light polarised in the direction in which the crystal conducts best. That polarisation's ε₁ first rises through zero at 2.52 eV, but with an ε₂ of 12 that is too damped to count as a plasmon. The lowest zero that is sharp, or has little loss, is the plasmon at 11.95 eV.", "For light polarised in the direction in which the crystal conducts best, the ε₂ of the transitions between bands is already over 1 at 0.3 eV, the lowest energy that is looked at, so no onset is given. A clear window, in which it stays under 1 just above the plasmon, is looked for only where the plasmon lies under 5 eV.", "At 633 nm, by axis, ε is −5.1 + 15i at 46° from a, 0.66 + 18i at 37° from c and 1.7 + 16i along b. Depending on the polarisation, the reflectance runs from 48 to 57%, a contrast of 8 points by the unrounded values.", "The absorption of a small sphere of it in water has no strong, clear peak between 0.5 and 5 eV, but rises to 53 μm² per μm³ by 5 eV. The sphere's plasmon needs ε₁ near −3.5 and a small ε₂.", "From 3.84 eV to 5.38 eV, ε₁ is negative for one polarisation and positive for another, and that is the widest of several such stretches. But to count as hyperbolic it has to be larger in size than ε₂ in both, and no such range is 0.05 eV wide. Within that stretch it comes nearest at 4.84 eV, where ε is −2.1 + 8.1i at 3° from c and 1.5 + 8.2i nearly perpendicular to the bc plane.", "The remaining notes are on the crystal's structure and ground state.", "Another structure of this formula, one built by analogy with a form of Y₃Au₄Zn₂, in space group Amm2, lies 18 meV per atom below the crystal."]}, "run_times": {"this_property": ["r²SCAN single point with independent-particle optics (9 atoms, 405 k-points, 132 bands, k·p interpolation between the k-points): 3.3 min on 4 vCPUs (Intel Xeon)."]}}